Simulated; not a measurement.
{"formula": "Nb3Pt4Al2", "space_group": "C2/m", "property": "relaxed structure and formation energy", "method": {"name": "r²SCAN", "program": "our DFT code", "known_error": "On alloys and other crystals with few anions or none in our tests, it missed measured formation enthalpies by 0.05 eV per atom and volumes by 1.5% on average. Its competing phases and elements may have used one too. Put on one zero, their energies agreed within 0.13 meV per atom in nine of ten, but about one magnetic run in fifty ended in another state."}, "notes": ["A learned potential took the relaxation's first steps, and DFT finished it. No distortion of lower symmetry was looked for, except any that an order of spins or orbitals brings, so the crystal may be unstable against one.", "The values with spin–orbit coupling rest on a further run, with no atom moved. All the others leave it out. In our tests on six compounds, our DFT code and VASP differed by 0.01 eV per atom on average in the coupling's effect on the formation energy.", "The hull is built from a list of measured and predicted phases of these elements, in the same method. Most of those were relaxed by a learned potential and then loosely by DFT, which in a few left the potential's cell as it was.", "In our tests the cohesive energies of 22 transition metals missed by 0.4 eV per atom on average, and a compound carries its elements' errors in proportion.", "The states at the Fermi level are averaged over about 0.1 eV.", "A label such as Nb1 counts that element's sites, in the structure's order.", "The formation energy is relative to bcc Nb, fcc Pt and fcc Al.", "Our list of phases has no other structure of this formula, so none was compared."], "structure": {"cell": {"a": 9.424, "b": 4.514, "c": 8.221, "beta": 126.22}, "sites": [["Nb", "2a", 0, 0, 0], ["Nb", "4i", 0.3346, 0, 0.3249], ["Pt", "4i", 0.0677, 0, 0.394], ["Pt", "4i", 0.2895, 0, 0.9463], ["Al", "4i", 0.3873, 0, 0.7191]], "relaxed_in": "r²SCAN", "before_relaxation": {"source": "a guess, made by putting other elements into another crystal's structure, and relaxing or resizing it with learned potentials", "space_group": "C2/m", "cell": {"a": 9.494, "b": 4.467, "c": 8.162, "beta": 124.92}, "sites": [["Nb", "2a", 0, 0, 0], ["Nb", "4i", 0.337, 0, 0.3235], ["Pt", "4i", 0.0651, 0, 0.3885], ["Pt", "4i", 0.2914, 0, 0.9428], ["Al", "4i", 0.3824, 0, 0.713]]}}, "values": {"formation_energy_eV_per_atom": -0.845, "energy_above_hull_meV_per_atom": 0, "cohesive_energy_eV_per_atom": 6.31, "band_gap_eV": 0.0, "states_at_fermi_level_per_eV_per_atom": 0.34, "unenhanced_sommerfeld_coefficient_mJ_per_K2_per_mol_of_atoms": 0.81, "density_g_per_cm3": 13.1, "volume_Å3_per_atom": 15.67, "magnetic_order": "none", "formation_energy_with_spin_orbit_eV_per_atom": -0.834, "band_gap_with_spin_orbit_eV": 0.0, "states_at_fermi_level_with_spin_orbit_per_eV_per_atom": 0.36, "dimensions_of_bonding": 3, "is_polar": false, "nearest_neighbours_Å": {"Pt–Al": 2.52, "Nb–Nb": 2.67}, "neighbours": {"Nb1": "2 Nb at 2.67 Å, 8 Pt (4 at 2.86, 2 at 2.91 and 2 at 3.01 Å) and 4 Al at 2.94 Å", "Nb2": "2 Nb at 2.67 and 2.72 Å, 4 Al (1 at 2.85, 2 at 2.95 and 1 at 2.97 Å) and 8 Pt (1 at 2.88, 3 at 2.89 and 4 at 2.96 Å)", "Pt1": "3 Al (2 at 2.57 and 1 at 2.59 Å), 2 Pt at 2.70 and 2.83 Å and 6 Nb (1 at 2.89, 1 at 2.91 and 4 at 2.96 Å)", "Pt2": "2 Al at 2.52 and 2.63 Å, 3 Pt (2 at 2.68 and 1 at 2.83 Å) and 6 Nb at 2.86 to 3.01 Å", "Al": "5 Pt at 2.52 to 2.63 Å and 6 Nb at 2.85 to 2.97 Å"}, "shortest_distances_of_other_pairs_Å": {"Al–Al": 3.71}, "lowest_mixture_of_other_formulas": [{"formula": "PtAl", "space_group": "P2_13", "share_of_atoms": 0.444, "formation_energy_eV_per_atom": -1.11, "structure_is_from": "the Materials Project"}, {"formula": "NbPt", "space_group": "P4/mmm", "share_of_atoms": 0.333, "formation_energy_eV_per_atom": -0.71, "structure_is_by_analogy": true}, {"formula": "Nb3Pt", "space_group": "Pm-3n", "share_of_atoms": 0.222, "formation_energy_eV_per_atom": -0.457, "structure_is_from": "the Materials Project"}], "energy_above_that_mixture_meV_per_atom": -14}, "notes_on_the_results": {"notes": ["The relaxed crystal is itself among the listed phases, one built by analogy with a form of Pa₃Pt₄Al₂.", "No lower state came from starting with parallel spins."]}, "run_times": {"relaxation_and_ground_state": ["The learned potential PET-MAD, first guess at the structure, which DFT may not use (9 atoms): 15 s on 4 vCPUs (Intel Xeon).", "Our DFT code, r²SCAN single point, 2 runs (9 atoms): 11 s (60 k-points, spin-polarised) and 11 s (240 k-points, light settings) on 4 vCPUs (AMD EPYC).", "Our DFT code, r²SCAN single point, 3 runs (9 atoms): from 10 s to 12 s (both of those: 240 k-points, spin-polarised, light settings) on 16 vCPUs (AMD EPYC), summing to 33 s.", "Our DFT code, r²SCAN relaxation (9 atoms, 288 k-points, 6 steps): 15 s on 16 vCPUs (AMD EPYC).", "Our DFT code, r²SCAN single point with band energies (9 atoms, 324 k-points, bands at 414 k-points): 23 s on 16 vCPUs (AMD EPYC).", "Our DFT code, r²SCAN single point with density of states (9 atoms, 162 k-points, 1,296-point k-mesh for the density of states): 9 s on 16 vCPUs (AMD EPYC).", "Our DFT code, r²SCAN+SOC single point with density of states (9 atoms, 162 k-points, 1,296-point k-mesh for the density of states): 34 s on 16 vCPUs (AMD EPYC).", "Together these used 33 vCPU-minutes."]}}